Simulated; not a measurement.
{"series": "Core levels of the products of the adsorption of fluorinating gases on bare Pt(111)", "what_changes": "the gas", "about": "These values are gathered from the members' own records, and the series may have further members that aren't given here. A pair of members is compared in the methods that have both. The methods disagree on it if two put it in opposite orders, each by more than any stated margin, and it's otherwise too close to tell if one is within that margin. Signs are counted likewise. A percentage is null where the mean size is within the margin. Agreement between methods doesn't show that they're right.", "quantities": [{"quantity": "F 1s binding energy from the Fermi level, in eV", "methods_and_checks": ["Plane-wave PAW DFT in VASP 6.6.1, as the difference of total energies with and without a core hole, corrected on a surface for the hole's periodic images. Each functional takes the same structure, which r²SCAN+rVV10 in our DFT code relaxed, mostly from a learned potential's proposal. Each element's binding energies are tied to one measured line, so the functionals' agreement on their size shows little, and it's their changes between members that test them. The runs have a frozen core, and on our test molecules r²SCAN's 2p shifts of Al, Si, P and S were on average 6 to 7% larger than all-electron PySCF's, by up to 0.6 eV, and some metals' were off by as large a share or more. A small shift whose initial- and final-state parts nearly cancel can be off by a larger one. A member with unlike atoms of an element gives the sort that its note names. Unless the quantity names an element, that atom can be of another element from one member to the next, as the one that binds comes first. Outside metals each face has its own zero, its vacuum level, so a change of binding energy between faces includes that of their potentials, and spectra wouldn't show it as it stands. Members can differ in their site and coverage, and their own records have the known errors."], "members": [{"member": "F2", "note": "1s of F, bonded to Pt of the surface; its sort is unchecked against measurements", "r²SCAN": 681.26, "RPBE": 681.38, "PBEsol": 681.44}, {"member": "NF3", "note": "1s of F, bonded to Pt of the surface; its sort is unchecked against measurements", "r²SCAN": 681.33, "RPBE": 681.44, "PBEsol": 681.51}, {"member": "ClF3", "note": "1s of F, bonded to Pt of the surface; the mean of 1 at 681.36 and 1 at 681.93 in r²SCAN; its sort is unchecked against measurements", "r²SCAN": 681.65, "RPBE": 681.74, "PBEsol": 681.82}, {"member": "XeF2", "note": "1s of F, bonded to Pt of the surface; its sort is unchecked against measurements", "r²SCAN": 681.4, "RPBE": 681.5, "PBEsol": 681.57}], "agreement": {"margin": 0.1, "all methods": {"on_each_member's_sign": {"agree": 4, "disagree": 0}, "on_each_pair's_order": {"agree": 4, "disagree": 0, "too_close_to_tell": 2}}, "RPBE against r²SCAN": {"on_each_member's_sign": {"agree": 4, "disagree": 0}, "on_each_pair's_order": {"agree": 4, "disagree": 0, "too_close_to_tell": 2}, "mean_difference": 0.105, "mean_absolute_difference_as_percent_of_the_mean_size": 0.0, "mean_absolute_difference_in_changes_between_members_as_percent_of_their_mean_size": 8.1}, "PBEsol against r²SCAN": {"on_each_member's_sign": {"agree": 4, "disagree": 0}, "on_each_pair's_order": {"agree": 4, "disagree": 0, "too_close_to_tell": 2}, "mean_difference": 0.175, "mean_absolute_difference_as_percent_of_the_mean_size": 0.0, "mean_absolute_difference_in_changes_between_members_as_percent_of_their_mean_size": 3.2}}}, {"quantity": "shift of the named atom's line from the free molecule's, in eV", "methods_and_checks": ["Plane-wave PAW DFT in VASP 6.6.1, as the difference of total energies with and without a core hole, corrected on a surface for the hole's periodic images. Each functional takes the same structure, which r²SCAN+rVV10 in our DFT code relaxed, mostly from a learned potential's proposal. Each element's binding energies are tied to one measured line, so the functionals' agreement on their size shows little, and it's their changes between members that test them. The runs have a frozen core, and on our test molecules r²SCAN's 2p shifts of Al, Si, P and S were on average 6 to 7% larger than all-electron PySCF's, by up to 0.6 eV, and some metals' were off by as large a share or more. A small shift whose initial- and final-state parts nearly cancel can be off by a larger one. A member with unlike atoms of an element gives the sort that its note names. Unless the quantity names an element, that atom can be of another element from one member to the next, as the one that binds comes first. Outside metals each face has its own zero, its vacuum level, so a change of binding energy between faces includes that of their potentials, and spectra wouldn't show it as it stands. Members can differ in their site and coverage, and their own records have the known errors."], "members": [{"member": "F2", "note": "1s of F, bonded to Pt of the surface; counted from free F2's F bonded to F; its sort is unchecked against measurements", "r²SCAN": -9.7, "RPBE": -9.76, "PBEsol": -9.57}, {"member": "NF3", "note": "1s of F, bonded to Pt of the surface; counted from free NF3's F bonded to N; its sort is unchecked against measurements", "r²SCAN": -7.68, "RPBE": -7.62, "PBEsol": -7.42}, {"member": "ClF3", "note": "2p3/2 of Cl in ClF, bonded to F, and to Pt of the surface; counted from free ClF3's Cl bonded to 3 F; its sort is unchecked against measurements", "r²SCAN": -7.54, "RPBE": -7.51, "PBEsol": -7.26}, {"member": "XeF2", "note": "3d5/2 of Xe, bonded to Pt of the surface; counted from free XeF2's Xe bonded to 2 F; its sort is unchecked against measurements", "r²SCAN": -5.13, "RPBE": -5.12, "PBEsol": -4.96}], "agreement": {"margin": 0.1, "all methods": {"on_each_member's_sign": {"agree": 4, "disagree": 0}, "on_each_pair's_order": {"agree": 6, "disagree": 0}}, "RPBE against r²SCAN": {"on_each_member's_sign": {"agree": 4, "disagree": 0}, "on_each_pair's_order": {"agree": 6, "disagree": 0}, "mean_difference": 0.01, "mean_absolute_difference_as_percent_of_the_mean_size": 0.5, "mean_absolute_difference_in_changes_between_members_as_percent_of_their_mean_size": 2.7}, "PBEsol against r²SCAN": {"on_each_member's_sign": {"agree": 4, "disagree": 0}, "on_each_pair's_order": {"agree": 6, "disagree": 0}, "mean_difference": 0.21, "mean_absolute_difference_as_percent_of_the_mean_size": 2.8, "mean_absolute_difference_in_changes_between_members_as_percent_of_their_mean_size": 3.9}}}, {"quantity": "shift from the substrate's own line, of a surface atom that the species has changed, in eV", "methods_and_checks": ["Plane-wave PAW DFT in VASP 6.6.1, as the difference of total energies with and without a core hole, corrected on a surface for the hole's periodic images. Each functional takes the same structure, which r²SCAN+rVV10 in our DFT code relaxed, mostly from a learned potential's proposal. Each element's binding energies are tied to one measured line, so the functionals' agreement on their size shows little, and it's their changes between members that test them. The runs have a frozen core, and on our test molecules r²SCAN's 2p shifts of Al, Si, P and S were on average 6 to 7% larger than all-electron PySCF's, by up to 0.6 eV, and some metals' were off by as large a share or more. A small shift whose initial- and final-state parts nearly cancel can be off by a larger one. A member with unlike atoms of an element gives the sort that its note names. Unless the quantity names an element, that atom can be of another element from one member to the next, as the one that binds comes first. Outside metals each face has its own zero, its vacuum level, so a change of binding energy between faces includes that of their potentials, and spectra wouldn't show it as it stands. Members can differ in their site and coverage, and their own records have the known errors."], "members": [{"member": "F2", "note": "4f7/2 of surface Pt bonded to 9 Pt, and to F of the species; its sort is unchecked against measurements", "r²SCAN": 0.47, "RPBE": 0.39, "PBEsol": 0.38}, {"member": "NF3", "note": "4f7/2 of surface Pt bonded to 9 Pt, and to N of the species; its sort is unchecked against measurements", "r²SCAN": 1.51, "RPBE": 1.36, "PBEsol": 1.33}, {"member": "ClF3", "note": "4f7/2 of surface Pt bonded to 9 Pt, and to F of the species; its sort is unchecked against measurements", "r²SCAN": 0.21, "RPBE": 0.15, "PBEsol": 0.15}, {"member": "XeF2", "note": "4f7/2 of surface Pt bonded to 9 Pt, and to F of the species; its sort is unchecked against measurements", "r²SCAN": 0.43, "RPBE": 0.35, "PBEsol": 0.34}], "agreement": {"margin": 0.1, "all methods": {"on_each_member's_sign": {"agree": 4, "disagree": 0}, "on_each_pair's_order": {"agree": 5, "disagree": 0, "too_close_to_tell": 1}}, "RPBE against r²SCAN": {"on_each_member's_sign": {"agree": 4, "disagree": 0}, "on_each_pair's_order": {"agree": 5, "disagree": 0, "too_close_to_tell": 1}, "mean_difference": -0.0925, "mean_absolute_difference_as_percent_of_the_mean_size": 14.1, "mean_absolute_difference_in_changes_between_members_as_percent_of_their_mean_size": 6.9}, "PBEsol against r²SCAN": {"on_each_member's_sign": {"agree": 4, "disagree": 0}, "on_each_pair's_order": {"agree": 5, "disagree": 0, "too_close_to_tell": 1}, "mean_difference": -0.105, "mean_absolute_difference_as_percent_of_the_mean_size": 16.0, "mean_absolute_difference_in_changes_between_members_as_percent_of_their_mean_size": 9.1}}}]}